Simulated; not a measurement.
{"material": "amorphous SiO₂/largely crystalline HfO₂ with an oxide layer of 75% In and 25% Mg", "family": "dipole layers between amorphous silica and largely crystalline hafnia", "design": {"dopant": "Mg", "codopant": "In", "share": 75}, "added_cations_1e14_per_cm2": {"In": 5.44, "Mg": 1.81}, "method": "Learned potentials made this structure. NEP89 quenched the two films, and PET-MAD relaxed them, and then, with every mass set to 25 u, melted the middle of the stack at 5000 K, held it at 3200 K for 4.5 ps, cooled it to 1400 K in 9 ps and then to 100 K, and relaxed it. r²SCAN at 500 eV (PAW, Γ point, dipole correction) then relaxed it for up to 12 steps, towards 0.12 eV/Å. Atoms tagged 0 stayed where the potentials put them, and those tagged 2 moved as one body. The undoped stacks' and crystalline oxides' values were calculated beforehand in the DFT code, with the same PAW files. A threshold shift is the vacuum step of a blank, which is the same stack with a layer of HfO₂, less this stack's.", "check_against_measurements": "This method missed its check: for six elements, differences between mean shifts were 0.32 V off, where 0.25 was allowed and predicting no change gives 0.44. That supports a large change's direction, and not its size. The other quantities are unchecked. No measured shift was compared for In.", "limits": "There is no silicon channel, gate metal or fixed charge, and the layer was put at the interface by hand. The potentials have no explicit long-range electrostatics. PET-MAD's energies favour large dipoles more than r²SCAN's do, so it probably exaggerates differences between layers. The slab's free faces can set its gap. The melt's height is fixed by an assumed volume for each oxide, which the added thickness mostly repeats.", "note": "This is one small glass. Its step scatters from glass to glass by 0.6 to 1.2 V, depending on the layer, so only the mean of many is a prediction. A state's shares are as the DFT code divides it among the atoms, and another division would give other shares.", "zero_of_the_shifts": "The blank only adds HfO₂ to HfO₂, which should shift nothing, yet its vacuum step lies 0.26 ± 0.05 V from that of the stack with no layer, for an unknown cause. So the zero of these shifts is unsure by about that much, and those from the blank were mostly more negative than the measured ones.", "threshold_shift_of_all_cells_V": {"mean": -0.276, "standard_error": 0.065, "cells": 128, "mean_from_the_stack_with_no_layer": -0.012}, "r2SCAN": {"vacuum_step_hafnia_less_silica_eV": -1.497, "slab_gap_eV": 2.947, "highest_filled_state_shares": {"O": 0.94, "Si": 0.04, "Hf": 0.0, "In": 0.0, "Mg": 0.01}, "lowest_empty_state_shares": {"O": 0.56, "Si": 0.02, "Hf": 0.06, "In": 0.34, "Mg": 0.01}, "threshold_shift_V": 0.471, "largest_force_left_eV_per_angstrom": 0.097, "dopants": {"In": {"effective_coordination_number": 4.49, "oxygen_bond_angstrom": 2.114, "share_of_its_oxygens_on_Si": 0.48, "share_of_its_oxygens_on_Hf": 0.57}, "Mg": {"effective_coordination_number": 4.32, "oxygen_bond_angstrom": 2.007, "share_of_its_oxygens_on_Si": 0.8, "share_of_its_oxygens_on_Hf": 0.1}}, "Si_O_Si_bridges": 41, "oxygens_on_one_Si": 14, "O_O_bonds": 0}, "structure_from_the_learned_potentials": {"cell_angstrom": [10.5, 10.5, 28.0], "elements": "O Si O Si O O O O O O Si O Si O O O O Si O Si O O O Si O O Si O O O O Si Si Si O O Si O Si O O O O O O O Si Si Si O Si O Si Si O Si O O O O Si O Si Si O O O O O O Si O O Hf O O O O O O O Hf O O Hf O O Hf Hf Hf Hf O O O O O Hf O O O O O Hf O Hf Hf Hf O Hf O Hf Hf O O O Hf O Hf Hf O O O O Hf O O O O O O Hf O O Hf O O Hf O O Hf Hf O O O O O In In O In O In In O In O O O O Mg O O Mg", "tags": "1000110001011011010110111001100111110001110011100010011110000100000001001121121222111222111222112121122121211221121121122122122221122211211222111111111111111111111", "positions_angstrom": [[1.604, 3.149, 9.988], [8.499, 0.38, 6.225], [6.005, 5.307, 7.817], [9.253, 5.872, 6.76], [4.622, 1.95, 11.512], [6.977, 4.027, 9.759], [2.183, 1.842, 8.006], [8.112, 10.235, 7.668], [0.698, 2.908, 6.085], [6.94, 8.796, 9.088], [9.8, 2.844, 6.932], [8.826, 4.771, 11.679], [1.016, 1.845, 9.146], [5.594, 0.103, 7.198], [0.279, 4.793, 13.548], [7.124, 1.955, 11.998], [1.512, 9.627, 7.674], [4.791, 10.056, 13.15], [10.091, 1.973, 8.269], [8.33, 7.826, 9.191], [4.276, 3.947, 9.462], [7.318, 10.379, 5.213], [6.316, 0.882, 9.597], [2.903, 4.134, 10.321], [4.686, 7.264, 10.72], [7.854, 5.862, 5.927], [1.434, 7.113, 5.91], [8.908, 0.457, 11.141], [2.578, 8.343, 9.655], [1.994, 0.681, 5.645], [9.397, 4.352, 7.298], [10.137, 9.98, 10.75], [8.541, 1.328, 12.474], [9.391, 4.105, 13.078], [9.169, 8.466, 15.747], [4.99, 8.458, 13.48], [5.011, 2.874, 6.01], [5.503, 6.865, 5.71], [4.252, 7.87, 5.717], [7.718, 6.677, 10.212], [5.241, 3.232, 14.854], [0.093, 9.326, 12.186], [9.069, 6.907, 8.023], [4.816, 9.271, 5.002], [9.523, 8.764, 9.82], [2.482, 5.728, 10.217], [7.449, 5.157, 10.868], [2.5, 8.381, 8.066], [2.096, 2.129, 6.401], [8.59, 2.023, 6.202], [3.138, 7.195, 10.676], [5.71, 4.23, 5.429], [5.738, 3.947, 8.693], [5.217, 7.896, 14.995], [6.293, 5.348, 11.955], [5.958, 1.159, 11.186], [8.354, 4.386, 14.346], [1.685, 7.072, 7.53], [0.053, 6.23, 5.792], [9.991, 10.393, 5.919], [1.025, 9.971, 6.144], [3.028, 4.046, 11.958], [6.66, 10.376, 8.38], [6.28, 5.552, 6.216], [3.852, 8.416, 7.184], [5.303, 1.534, 5.128], [3.381, 3.003, 5.976], [5.571, 2.79, 7.554], [1.128, 8.597, 5.316], [9.586, 2.537, 12.753], [5.718, 0.02, 5.575], [2.946, 6.941, 5.225], [1.259, 2.061, 17.991], [7.658, 8.921, 17.22], [6.396, 9.082, 21.179], [4.004, 8.289, 15.952], [7.701, 7.612, 12.887], [6.394, 3.835, 21.18], [1.028, 6.797, 15.129], [8.146, 3.509, 22.991], [8.146, 8.76, 22.992], [4.644, 4.949, 21.474], [3.179, 7.971, 18.685], [1.24, 10.495, 19.451], [10.09, 0.979, 18.742], [9.895, 9.083, 21.175], [1.152, 1.066, 22.938], [8.144, 10.198, 21.465], [1.048, 4.752, 15.712], [2.936, 1.279, 18.889], [5.023, 1.533, 15.982], [9.898, 1.108, 20.984], [4.646, 1.066, 22.938], [2.892, 3.836, 21.181], [8.472, 0.422, 13.79], [1.252, 9.818, 14.934], [4.646, 10.197, 21.466], [4.579, 10.443, 19.386], [1.143, 3.507, 22.998], [0.757, 7.315, 17.942], [8.376, 7.392, 18.277], [6.395, 6.359, 20.989], [2.894, 7.613, 22.57], [0.508, 2.834, 15.52], [2.894, 2.36, 22.566], [1.391, 1.136, 15.999], [9.895, 2.362, 22.566], [3.058, 0.198, 17.157], [0.58, 8.392, 16.224], [1.14, 8.76, 22.992], [1.145, 4.947, 21.473], [9.888, 6.097, 18.774], [10.361, 10.447, 17.074], [2.897, 1.113, 20.978], [8.105, 10.31, 18.983], [2.749, 6.116, 18.834], [4.641, 3.507, 22.994], [6.484, 6.172, 18.806], [4.347, 9.154, 17.769], [9.898, 3.832, 21.179], [8.138, 1.07, 22.936], [1.094, 5.111, 19.417], [1.151, 6.319, 22.942], [1.144, 10.199, 21.465], [8.509, 2.342, 18.584], [2.9, 6.363, 20.986], [2.893, 9.087, 21.184], [9.894, 6.358, 20.988], [8.147, 6.318, 22.944], [6.391, 5.111, 17.096], [6.648, 1.335, 18.631], [6.393, 1.109, 20.98], [4.646, 8.756, 22.992], [6.396, 7.61, 22.57], [6.084, 10.438, 17.195], [9.851, 4.956, 17.053], [9.895, 7.615, 22.568], [4.626, 5.39, 19.291], [5.995, 8.007, 18.159], [6.393, 2.361, 22.564], [8.147, 4.948, 21.471], [4.645, 6.316, 22.948], [2.692, 5.08, 17.073], [4.618, 2.198, 18.096], [5.395, 0.418, 14.379], [3.292, 10.438, 12.843], [2.077, 5.66, 12.979], [7.046, 5.847, 13.784], [2.391, 7.478, 12.152], [8.924, 8.984, 13.693], [5.263, 6.272, 14.746], [3.825, 2.668, 13.312], [8.127, 3.798, 16.942], [3.1, 1.803, 15.137], [4.476, 4.779, 16.001], [6.662, 8.319, 15.566], [8.121, 5.069, 19.348], [2.795, 4.573, 14.566], [0.756, 0.501, 10.064], [6.262, 7.931, 11.469], [6.816, 2.246, 16.758], [5.828, 10.114, 11.829], [1.841, 9.247, 13.085]]}, "structure_after_r2SCAN": {"cell_angstrom": [10.5, 10.5, 28.0], "elements": "O Si O Si O O O O O O Si O Si O O O O Si O Si O O O Si O O Si O O O O Si Si Si O O Si O Si O O O O O O O Si Si Si O Si O Si Si O Si O O O O Si O Si Si O O O O O O Si O O Hf O O O O O O O Hf O O Hf O O Hf Hf Hf Hf O O O O O Hf O O O O O Hf O Hf Hf Hf O Hf O Hf Hf O O O Hf O Hf Hf O O O O Hf O O O O O O Hf O O Hf O O Hf O O Hf Hf O O O O O In In O In O In In O In O O O O Mg O O Mg", "tags": "1000110001011011010110111001100111110001110011100010011110000100000001001121121222111222111222112121122121211221121121122122122221122211211222111111111111111111111", "positions_angstrom": [[1.582, 3.11, 9.988], [8.499, 0.38, 6.225], [6.005, 5.307, 7.817], [9.253, 5.872, 6.76], [4.589, 1.81, 11.426], [6.973, 3.988, 9.763], [2.183, 1.842, 8.006], [8.112, 10.235, 7.668], [0.698, 2.908, 6.085], [6.921, 8.769, 9.03], [9.8, 2.844, 6.932], [8.892, 4.649, 11.604], [1.008, 1.828, 9.132], [5.594, 0.103, 7.198], [0.34, 4.529, 13.469], [7.08, 1.823, 12.044], [1.512, 9.627, 7.674], [4.868, 9.752, 12.973], [10.091, 1.973, 8.269], [8.296, 7.81, 9.156], [4.272, 3.915, 9.421], [7.318, 10.379, 5.213], [6.355, 0.898, 9.574], [2.876, 4.125, 10.23], [4.684, 7.02, 10.56], [7.854, 5.862, 5.927], [1.434, 7.113, 5.91], [8.854, 0.334, 11.09], [2.607, 8.326, 9.652], [1.994, 0.681, 5.645], [9.397, 4.352, 7.298], [10.121, 9.934, 10.653], [8.51, 1.178, 12.438], [9.437, 3.917, 12.965], [9.249, 8.084, 15.569], [5.113, 8.126, 13.219], [5.011, 2.874, 6.01], [5.503, 6.865, 5.71], [4.252, 7.87, 5.717], [7.73, 6.617, 10.161], [5.301, 2.849, 14.696], [0.136, 9.253, 12.046], [9.069, 6.907, 8.023], [4.816, 9.271, 5.002], [9.514, 8.734, 9.734], [2.409, 5.673, 9.991], [7.511, 5.105, 10.842], [2.5, 8.381, 8.066], [2.096, 2.129, 6.401], [8.59, 2.023, 6.202], [3.13, 7.057, 10.551], [5.71, 4.23, 5.429], [5.738, 3.947, 8.693], [5.213, 7.533, 14.742], [6.423, 5.375, 11.987], [5.953, 1.047, 11.155], [8.389, 4.163, 14.246], [1.685, 7.072, 7.53], [0.053, 6.23, 5.792], [9.991, 10.393, 5.919], [1.025, 9.971, 6.144], [3.08, 4.079, 11.847], [6.66, 10.376, 8.38], [6.28, 5.552, 6.216], [3.852, 8.416, 7.184], [5.303, 1.534, 5.128], [3.381, 3.003, 5.976], [5.571, 2.79, 7.554], [1.128, 8.597, 5.316], [9.599, 2.359, 12.634], [5.718, 0.02, 5.575], [2.946, 6.941, 5.225], [1.383, 1.663, 17.763], [7.714, 8.469, 17.021], [6.501, 8.627, 20.915], [4.021, 8.033, 15.653], [7.9, 7.468, 12.768], [6.499, 3.38, 20.916], [1.241, 6.458, 14.92], [8.252, 3.054, 22.727], [8.251, 8.305, 22.728], [4.749, 4.494, 21.21], [3.209, 7.549, 18.331], [1.374, 10.074, 19.192], [10.223, 0.567, 18.498], [10.0, 8.628, 20.912], [1.258, 0.612, 22.675], [8.25, 9.743, 21.202], [1.112, 4.311, 15.548], [3.066, 0.889, 18.658], [5.064, 1.145, 15.779], [10.003, 0.653, 20.721], [4.752, 0.612, 22.674], [2.998, 3.381, 20.917], [8.527, 0.271, 13.759], [1.286, 9.46, 14.689], [4.752, 9.742, 21.203], [4.61, 9.972, 19.14], [1.248, 3.052, 22.735], [0.79, 6.884, 17.699], [8.43, 6.951, 18.086], [6.5, 5.904, 20.725], [3.0, 7.158, 22.306], [0.568, 2.427, 15.311], [3.0, 1.905, 22.302], [1.509, 0.743, 15.762], [10.001, 1.907, 22.303], [3.226, -0.124, 16.882], [0.675, 8.019, 16.03], [1.246, 8.305, 22.729], [1.25, 4.492, 21.209], [9.964, 5.642, 18.532], [10.541, 10.008, 16.861], [3.003, 0.658, 20.714], [8.241, 9.873, 18.716], [2.841, 5.693, 18.6], [4.746, 3.052, 22.73], [6.593, 5.723, 18.549], [4.438, 8.747, 17.521], [10.004, 3.377, 20.916], [8.243, 0.615, 22.672], [1.182, 4.669, 19.153], [1.256, 5.864, 22.678], [1.249, 9.744, 21.201], [8.649, 1.912, 18.255], [3.005, 5.908, 20.722], [2.999, 8.632, 20.92], [10.0, 5.904, 20.725], [8.252, 5.864, 22.68], [6.531, 4.741, 16.791], [6.815, 0.938, 18.356], [6.499, 0.654, 20.716], [4.752, 8.302, 22.728], [6.501, 7.156, 22.307], [6.203, 9.999, 16.983], [9.91, 4.546, 16.788], [10.001, 7.16, 22.304], [4.725, 4.952, 19.017], [6.042, 7.554, 17.912], [6.498, 1.907, 22.3], [8.252, 4.494, 21.207], [4.751, 5.861, 22.684], [2.783, 4.639, 16.876], [4.794, 1.784, 17.941], [5.478, -0.046, 14.286], [3.385, 10.135, 12.653], [2.144, 5.574, 13.048], [7.243, 5.838, 13.852], [2.408, 7.296, 12.039], [9.086, 8.861, 13.552], [5.195, 5.918, 14.488], [3.8, 2.573, 13.163], [8.207, 3.369, 16.489], [3.162, 1.452, 14.883], [4.588, 4.419, 15.814], [6.712, 7.76, 15.342], [8.214, 4.612, 19.099], [2.861, 4.175, 14.413], [0.735, 0.479, 10.027], [6.243, 7.54, 11.472], [6.923, 1.801, 16.47], [5.89, 9.973, 11.696], [1.89, 9.052, 12.837]]}, "run_times": ["melt and quench of 2 cells with the learned potential PET-MAD, 64 runs (163 atoms): 2,043 to 5,865 s each on 4 vCPUs (AMD EPYC, Intel Xeon).", "r²SCAN relaxation, 128 runs (163 atoms): 87 to 713 s each on 16 vCPUs (AMD EPYC, Intel Xeon).", "HSE06 single point, 4 runs (163 atoms): 634 to 851 s each on 16 vCPUs (AMD EPYC, Intel Xeon)."]}